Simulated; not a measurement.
{"formula": "C10H22Cl4N2Pt", "space_group": "P2_1/c", "property": "orbital make-up of the electronic states", "method": {"name": "r²SCAN+rVV10, with Löwdin's projections of the states", "program": "our DFT code", "known_error": "In our tests on 61 crystals, our DFT code and VASP agreed within 0.05 eV on a centre and 1 point on a share nine times in ten, but another choice of orbitals often changes a share by 10 to 60% of itself, and typically moves a centre by 0.1 eV, or by 0.3 for an early metal's d and 0.7 for a metal's p."}, "notes": ["Our DFT code projects the states on free atoms' orbitals, made orthogonal by Löwdin's method, and our own script averages over energy, so counts and shares are approximate.", "A shell's centre is the mean energy of the middle 80% of its filled states, over all its element's atoms, and its marks are the means around their 10% and 90% points. Its count includes its share of the bonds, so a formally empty shell has one too.", "Energies are from the valence-band top, and states are counted down to −12 eV. A shell may have gaps between its marks, so its centre is a mean and needn't be a level. Weight in a distant band can pull a mark far out, and the centre too.", "The shares of the highest filled and the lowest empty state are means over any states that are degenerate with them. Those within 0.3 eV can differ, since a flatter band nearby can outweigh that state.", "The rest of the states lies in shells that aren't named, such as most elements' outer s, or in no orbital, as between the atoms. Most metals' empty p shells aren't projected on, so their neighbours' counts and shares take in part of that weight.", "These states are calculated without spin–orbit coupling, which would split Pt 5d.", "The remaining notes are on the crystal's structure and ground state.", "In a crystal of molecules, the gap in r²SCAN+rVV10 was typically 35 to 45% narrower than by G₀W₀ in our tests.", "With spin–orbit coupling a gap in r²SCAN+rVV10 is usually too narrow, so it needn't be nearer the real one than the gap without."], "caution": "Some of these results are doubtful; see the notes after them.", "values": {"filled_shells": {"N 2p": {"electrons_per_atom": 3.6, "centre_eV": -8.21, "lower_mark_eV": -11.1, "upper_mark_eV": -4.4}, "H 1s": {"electrons_per_atom": 0.7, "centre_eV": -5.92, "lower_mark_eV": -10.6, "upper_mark_eV": -2.9}, "Pt 5d": {"electrons_per_atom": 8.6, "centre_eV": -1.56, "lower_mark_eV": -4.6, "upper_mark_eV": 0.0}, "C 2p": {"electrons_per_atom": 3.0, "centre_eV": -5.36, "lower_mark_eV": -9.5, "upper_mark_eV": -2.6}, "Cl 3p": {"electrons_per_atom": 5.5, "centre_eV": -2.52, "lower_mark_eV": -4.7, "upper_mark_eV": -0.7}}, "shares_within_0.3_eV_of_the_valence_band_top_percent": {"Pt 5d": 59, "Cl 3p": 38, "C 2p": 1, "the rest": 1}, "shares_within_0.3_eV_of_the_conduction_band_bottom_percent": {"Pt 5d": 46, "Cl 3p": 44, "H 1s": 1, "C 2p": 1, "the rest": 8}, "shares_of_the_highest_filled_state_percent": {"Pt 5d": 58, "Cl 3p": 40, "the rest": 1}, "shares_of_the_lowest_empty_state_percent": {"Pt 5d": 46, "Cl 3p": 43, "H 1s": 1, "C 2p": 1, "the rest": 8}}, "structure": {"cell": {"a": 5.979, "b": 10.567, "c": 12.444, "beta": 113.72}, "sites": [["N", "4e", 0.4223, 0.0248, 0.7734], ["H", "4e", 0.0845, 0.0279, 0.6325], ["H", "4e", 0.187, 0.1775, 0.6951], ["H", "4e", 0.2187, 0.0369, 0.3077], ["H", "4e", 0.2194, 0.1608, 0.5042], ["H", "4e", 0.2764, 0.5722, -0.004], ["H", "4e", 0.3336, 0.6593, 0.2104], ["H", "4e", 0.3473, 0.0096, 0.834], ["H", "4e", 0.3589, 0.1803, 0.3722], ["H", "4e", 0.3694, 0.1392, 0.1756], ["H", "4e", 0.4232, 0.5794, 0.6865], ["H", "4e", 0.4875, 0.6746, 0.8837], ["Pt", "2a", 0, 0, 0], ["C", "4e", 0.2439, 0.0899, 0.6673], ["C", "4e", 0.3549, 0.111, 0.579], ["C", "4e", 0.395, 0.0853, 0.3484], ["C", "4e", 0.4376, 0.5125, 0.0422], ["C", "4e", 0.4975, 0.6002, 0.2423], ["Cl", "4e", 0.0151, 0.6463, 0.6405], ["Cl", "4e", 0.2228, 0.6372, 0.4368]], "relaxed_in": "r²SCAN+rVV10", "starting_structure": "a measured one from the Crystallography Open Database"}, "ground_state": {"method": "r²SCAN+rVV10", "program": "our DFT code", "energy_above_hull_meV_per_atom": 72, "magnetic_order": "none"}, "notes_on_the_results": {"notes": ["What a shell has below the lowest energy that is counted, as in the 2s bands of N, O and F, is left out, so its count can be short. That limit may run through a band here, so the marks and centres of N 2p and H 1s may depend on it."]}, "run_times": {"this_property": ["Our DFT code, r²SCAN+rVV10 single point with density of states (78 atoms, 45 k-points, 300-point k-mesh for the density of states): 1.9 min on 16 vCPUs (AMD EPYC)."]}}